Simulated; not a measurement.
{"formula": "LaCuZnP2", "space_group": "P3m1", "property": "surface energy and band edges", "of": {"face": "(0 0 0 1)", "terminations": ["Zn, with P at 0.73 Å beneath it as cut", "Cu, with P at 0.63 Å beneath it as cut"]}, "method": {"name": "r²SCAN on a slab", "program": "dft"}, "notes": ["The slab's two sides differ, so its energy and stress are their means, and any pair of numbers is in the order of the terminations.", "The slab is bare and stoichiometric. A learned potential (PET-OMat) chose its cut."], "caution": "Some of these results are doubtful; see the notes after them.", "structure": {"cell": {"a": 4.055, "c": 6.789}, "sites": [["La", "1a", 0, 0, 0], ["Cu", "1b", "1/3", "2/3", 0.349], ["Zn", "1c", "2/3", "1/3", 0.6084], ["P", "1b", "1/3", "2/3", 0.7153], ["P", "1c", "2/3", "1/3", 0.2556]], "relaxed_in": "r²SCAN", "starting_structure": "a calculated one from the Alexandria database", "slab": {"atoms": 15, "thickness_A": 20.4, "surface_cell": {"a": 4.06, "b": 4.06, "gamma": 120.0}}}, "values": {"mean_surface_energy_J_per_m2": null, "ionisation_energy_eV": null, "electron_affinity_eV": null}, "ground_state": {"method": "r²SCAN", "program": "dft", "energy_above_hull_meV_per_atom": 0, "magnetic_order": "none"}, "notes_on_the_results": {"notes": ["As cut, the slab seems to have an electric field inside, from a polar cut or from charge that passes between its sides, and it wasn't relaxed. Another termination of this face needn't have one. Such a field tilts a slab's levels, and makes its energy depend on its thickness. So its figures are unreliable, and none is given as a value.", "The cut breaks 7.0 Cu–P (2.49 Å) and 7.0 Zn–P (2.40 Å) bonds per nm², besides 21.1 Cu–Zn (2.93 Å) contacts, for the two new faces together.", "The remaining notes are on the crystal's structure and ground state.", "In r²SCAN, a gap as narrow as this crystal's is often half the real one, or less."], "on_the_method": {"known_error": "None applies, since it gives no value."}}, "run_times": {"this_property": ["The learned potential PET-OMat, first guess at the structure, which DFT may not use (5 atoms): 9 s on 4 vCPUs (AMD EPYC).", "The learned potential PET-OMat, screening and relaxations of candidate slabs, 5 runs (at most 128 atoms): from 26 s (1 face) to 2.9 min (12 faces) on 16 vCPUs, summing to 5.3 min.", "r²SCAN single point, 15 runs: from 11 s (15 atoms, 196 k-points, cell with vacuum) to 2.3 min (45 atoms, 70 k-points, cell with vacuum) on 16 vCPUs (AMD EPYC), summing to 14 min.", "r²SCAN single point, 11 runs: from 6 s (5 atoms, 245 k-points) to 92 s (5 atoms, 2,268 k-points) on 4 vCPUs (AMD EPYC), summing to 5.9 min.", "r²SCAN relaxation in a fixed cell, 7 runs (cell with vacuum): from 30 s (30 atoms, 12 k-points, 5 steps) to 59 s (45 atoms, 36 k-points, 2 steps) on 16 vCPUs (AMD EPYC), summing to 5.0 min.", "r²SCAN single point with band energies, 3 runs (45 atoms, cell with vacuum): from 87 s (20 k-points, bands at 20 k-points) to 2.4 min (84 k-points, bands at 21 k-points) on 16 vCPUs (AMD EPYC), summing to 5.7 min.", "r²SCAN single point with band energies, 2 runs (5 atoms, bands at 1 k-point): 6 s (196 k-points) and 7 s (240 k-points) on 4 vCPUs (AMD EPYC).", "HSE06 single point with band energies (5 atoms, 196 k-points, bands at 2 k-points): 19 s on 16 vCPUs (AMD EPYC).", "HSE06 single point, 3 runs (30 atoms, cell with vacuum): from 78 s (9 k-points) to 1.8 min (8 k-points) on 16 vCPUs (AMD EPYC), summing to 4.7 min.", "Together these used 9.8 vCPU-hours.", "These runs were for 5 cuts of its faces together."]}}